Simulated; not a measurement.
{"formula": "BaAl2", "space_group": "P4/nmm", "property": "relaxed structure and formation energy", "method": {"name": "r²SCAN", "program": "dft", "known_error": "On alloys and other crystals with few anions or none in our tests, it missed measured formation enthalpies by 0.05 eV per atom and volumes by 1.5% on average. Its competing phases and elements may have used any of our builds. Put on one zero, their energies agreed within 0.13 meV per atom in nine of ten, but about one magnetic run in fifty ended in another state."}, "notes": ["A learned potential took the relaxation's first steps, and DFT finished it. No distortion of lower symmetry was looked for, except any that an order of spins or orbitals brings, so the crystal may be unstable against one.", "The hull is built from a list of measured and predicted phases of these elements, in the same method. Most of those were relaxed by a learned potential and then loosely by DFT, which in a few left the potential's cell as it was.", "The states at the Fermi level are averaged over about 0.1 eV.", "A label such as Al1 counts that element's sites, in the structure's order.", "The formation energy is relative to bcc Ba and fcc Al."], "values": {"formation_energy_eV_per_atom": -0.291, "energy_above_hull_meV_per_atom": 5, "cohesive_energy_eV_per_atom": 3.36, "band_gap_eV": 0.0, "states_at_fermi_level_per_eV_per_atom": 0.25, "unenhanced_sommerfeld_coefficient_mJ_per_K2_per_mol_of_atoms": 0.58, "density_g_per_cm3": 3.61, "volume_Å3_per_atom": 29.32, "magnetic_order": "none", "dimensions_of_bonding": 3, "is_polar": false, "nearest_neighbours_Å": {"Al–Al": 2.77, "Ba–Al": 3.44}, "neighbours": {"Ba": "10 Al (8 at 3.44 to 3.50 and 2 at 4.11 to 4.16 Å) and 4 Ba at 4.44 Å", "Al1": "8 Al (4 at 2.77 and 4 at 3.26 Å) and 4 Ba at 3.50 Å [distorted cuboctahedron]", "Al2": "4 Al at 2.77 Å and 6 Ba (4 at 3.44, 1 at 4.11 and 1 at 4.16 Å)"}, "lowest_mixture_of_other_formulas": [{"formula": "Ba21Al40", "space_group": "P31m", "share_of_atoms": 0.924, "formation_energy_eV_per_atom": -0.298, "structure_is_from": "the Materials Project"}, {"formula": "BaAl4", "space_group": "I4/mmm", "share_of_atoms": 0.076, "formation_energy_eV_per_atom": -0.28, "structure_is_from": "the Materials Project"}], "energy_above_that_mixture_meV_per_atom": 5}, "structure": {"origin_choice": 2, "cell": {"a": 4.61, "c": 8.277}, "sites": [["Ba", "2c", 0.25, 0.25, 0.3181], ["Al", "2a", 0.75, 0.25, 0], ["Al", "2c", 0.25, 0.25, 0.8151]], "relaxed_in": "r²SCAN", "before_relaxation": {"source": "a guess, made by putting other elements into another crystal's structure, and relaxing or resizing it with learned potentials", "space_group": "P4/nmm", "origin_choice": 2, "cell": {"a": 4.632, "c": 8.188}, "sites": [["Ba", "2c", 0.25, 0.25, 0.3207], ["Al", "2a", 0.75, 0.25, 0], ["Al", "2c", 0.25, 0.25, 0.8146]]}}, "notes_on_the_results": {"notes": ["Another structure of this formula, one built by analogy with a form of SrAl₂, in space group Imma, lies 4 meV per atom above the crystal, which counts as a tie, and its volume is about 7% smaller.", "The relaxed crystal is itself among the listed phases, one built by analogy with a form of SrAl₂.", "No moments survive from a start with parallel spins.", "It has no gap, as the valence and conduction bands overlap, by at least 0.42 eV."]}, "run_times": {"relaxation_and_ground_state": ["The learned potential PET-MAD, first guess at the structure, which DFT may not use (6 atoms): 13 s on 4 vCPUs (AMD EPYC).", "r²SCAN single point, 5 runs (6 atoms): from 6 s (64 k-points, light settings) to 13 s (486 k-points) on 4 vCPUs (Intel Xeon), summing to 49 s.", "r²SCAN relaxation (6 atoms, 100 k-points, 5 steps): 11 s on 4 vCPUs (Intel Xeon).", "r²SCAN relaxation (6 atoms, 486 k-points, 6 steps): 11 s on 16 vCPUs (Intel Xeon).", "r²SCAN single point with band energies, 3 runs (6 atoms, 294 k-points): from 11 s (bands at 21 k-points) to 16 s (bands at 126 k-points) on 4 vCPUs (Intel Xeon), summing to 39 s.", "r²SCAN single point with band energies (6 atoms, 294 k-points, bands at 405 k-points): 8 s on 16 vCPUs (Intel Xeon).", "Together these used 13 vCPU-minutes."]}}